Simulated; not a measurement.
{"material": "amorphous SiO₂/largely crystalline HfO₂ with an oxide layer of 75% Sc and 25% Ga", "family": "dipole layers between amorphous silica and largely crystalline hafnia", "design": {"dopant": "Ga", "codopant": "Sc", "share": 75}, "added_cations_1e14_per_cm2": {"Ga": 1.81, "Sc": 5.44}, "method": "Learned potentials made this structure. NEP89 quenched the two films, and PET-MAD relaxed them, and then, with every mass set to 25 u, melted the middle of the stack at 5000 K, held it at 3200 K for 4.5 ps, cooled it to 1400 K in 9 ps and then to 100 K, and relaxed it. r²SCAN at 500 eV (PAW, Γ point, dipole correction) then relaxed it for up to 12 steps, towards 0.12 eV/Å. Atoms tagged 0 stayed where the potentials put them, and those tagged 2 moved as one body. The undoped stacks' and crystalline oxides' values were calculated beforehand in the DFT code, with the same PAW files. A threshold shift is the vacuum step of a blank, which is the same stack with a layer of HfO₂, less this stack's.", "check_against_measurements": "This method missed its check: for six elements, differences between mean shifts were 0.32 V off, where 0.25 was allowed and predicting no change gives 0.44. That supports a large change's direction, and not its size. The other quantities are unchecked. No measured shift was compared for Ga. Measured with Sc alone, in other stacks: −0.05 V for a whole film of its oxide, with fixed charge taken out (Adachi et al., ECS Transactions 11(4), 157, 2007).", "limits": "There is no silicon channel, gate metal or fixed charge, and the layer was put at the interface by hand. The potentials have no explicit long-range electrostatics. PET-MAD's energies favour large dipoles more than r²SCAN's do, so it probably exaggerates differences between layers. The slab's free faces can set its gap. The melt's height is fixed by an assumed volume for each oxide, which the added thickness mostly repeats.", "note": "This is one small glass. Its step scatters from glass to glass by 0.6 to 1.2 V, depending on the layer, so only the mean of many is a prediction. A state's shares are as the DFT code divides it among the atoms, and another division would give other shares.", "zero_of_the_shifts": "The blank only adds HfO₂ to HfO₂, which should shift nothing, yet its vacuum step lies 0.26 ± 0.05 V from that of the stack with no layer, for an unknown cause. So the zero of these shifts is unsure by about that much, and those from the blank were mostly more negative than the measured ones. This layer's mean shift is negative from the blank and positive from the stack with no layer, so the calculation doesn't show which way it moves a threshold.", "threshold_shift_of_all_cells_V": {"mean": -0.206, "standard_error": 0.065, "cells": 125, "mean_from_the_stack_with_no_layer": 0.062}, "r2SCAN": {"vacuum_step_hafnia_less_silica_eV": -1.846, "slab_gap_eV": 4.426, "highest_filled_state_shares": {"O": 0.95, "Si": 0.02, "Hf": 0.02, "Sc": 0.0, "Ga": 0.01}, "lowest_empty_state_shares": {"O": 0.4, "Si": 0.0, "Hf": 0.6, "Sc": 0.01, "Ga": 0.0}, "threshold_shift_V": 0.87, "largest_force_left_eV_per_angstrom": 0.061, "dopants": {"Ga": {"effective_coordination_number": 3.89, "oxygen_bond_angstrom": 1.851, "share_of_its_oxygens_on_Si": 0.25, "share_of_its_oxygens_on_Hf": 0.62}, "Sc": {"effective_coordination_number": 4.97, "oxygen_bond_angstrom": 2.083, "share_of_its_oxygens_on_Si": 0.33, "share_of_its_oxygens_on_Hf": 0.67}}, "Si_O_Si_bridges": 42, "oxygens_on_one_Si": 12, "O_O_bonds": 0}, "structure_from_the_learned_potentials": {"cell_angstrom": [10.5, 10.5, 29.0], "elements": "O O O O O O Si O Si Si Si O O O O O Si Si Si O O O O O O Si Si Si O O O Si O O O O Si O O O O Si O O O O Si Si O O Si Si O O Si O O O O O Si Si Si Si O O O Si O O O Si O O Hf O O Hf O Hf O O O Hf O Hf O O O O Hf O Hf Hf Hf Hf O O O O O O Hf O O O Hf O Hf O O O O Hf O O Hf Hf O O O Hf O O Hf O Hf O O O Hf Hf O O O Hf Hf O O O O Hf O O O O O Sc Sc Ga O Sc O Sc O O O Sc Ga O O O O Sc", "tags": "10111001101101000101001001100010000101111001000010001111001111100101010121112212222122111221211121121122211112112222121221122112211122122111222111111111111111111111", "positions_angstrom": [[8.121, 2.632, 10.08], [5.072, 6.774, 6.611], [3.793, 6.188, 10.996], [8.295, 5.385, 12.448], [0.301, 9.294, 12.522], [7.881, 7.636, 6.273], [1.552, 8.604, 6.616], [5.456, 8.068, 10.92], [3.031, 5.337, 9.862], [4.148, 9.952, 6.448], [6.932, 1.931, 10.976], [2.856, 8.672, 11.594], [2.979, 3.093, 6.518], [3.775, 2.4, 12.698], [3.766, 5.393, 8.34], [9.77, 1.144, 8.705], [4.413, 2.364, 6.749], [4.102, 7.583, 11.75], [8.202, 1.289, 9.109], [3.146, 3.774, 10.403], [1.189, 4.68, 8.1], [5.832, 3.13, 6.441], [1.961, 0.611, 12.35], [2.469, 7.542, 7.48], [9.342, 5.638, 5.552], [1.574, 9.702, 11.591], [4.019, 2.561, 11.079], [9.357, 4.074, 5.999], [6.7, 7.83, 8.465], [0.802, 9.751, 7.479], [1.554, 6.101, 9.898], [0.252, 5.694, 8.961], [4.373, 0.968, 5.901], [9.897, 6.681, 7.96], [2.63, 5.498, 6.017], [6.832, 5.735, 10.191], [3.447, 0.871, 8.902], [7.958, 6.02, 15.11], [0.931, 9.914, 10.104], [4.537, 1.586, 16.257], [2.148, 2.259, 14.688], [7.42, 2.819, 6.721], [1.883, 1.278, 8.719], [3.611, 0.072, 14.263], [0.444, 3.66, 5.911], [4.423, 2.023, 8.338], [1.805, 4.212, 6.643], [0.62, 0.262, 8.719], [7.147, 1.686, 12.522], [3.784, 10.035, 8.041], [9.432, 7.019, 6.42], [6.34, 7.835, 6.887], [5.585, 2.8, 10.805], [9.614, 5.309, 10.078], [6.678, 7.394, 10.051], [4.54, 8.748, 15.987], [8.34, 2.939, 5.313], [7.462, 1.465, 7.654], [4.352, 7.247, 13.34], [3.721, 1.039, 10.487], [2.839, 1.316, 13.508], [8.333, 5.906, 10.902], [7.957, 6.802, 16.525], [3.541, 6.37, 7.066], [8.438, 3.956, 7.397], [7.166, 0.48, 10.093], [2.795, 9.296, 5.743], [8.91, 5.242, 13.957], [5.598, 9.187, 6.323], [8.865, 9.946, 14.236], [0.24, 7.899, 5.876], [10.389, 10.252, 13.78], [7.821, 3.09, 21.669], [3.792, 6.71, 17.991], [2.37, 6.576, 19.528], [8.616, 5.98, 17.802], [7.82, 10.091, 21.669], [3.982, 1.336, 22.166], [8.972, 4.905, 20.043], [1.317, 6.585, 23.261], [7.864, 1.338, 23.626], [10.349, 6.587, 21.867], [10.348, 3.087, 21.869], [7.502, 3.167, 19.568], [2.612, 4.836, 23.637], [1.317, 3.085, 23.262], [1.234, 8.356, 19.826], [8.912, 10.117, 18.171], [8.938, 1.325, 20.035], [7.864, 4.837, 23.624], [6.572, 3.084, 23.256], [0.979, 9.939, 17.799], [9.234, 4.836, 22.154], [2.303, 3.062, 19.526], [4.027, 6.67, 15.226], [7.476, 10.14, 19.601], [0.171, 1.335, 23.682], [1.209, 4.789, 19.675], [6.178, 10.202, 17.894], [5.425, 1.334, 23.687], [6.504, 7.153, 17.199], [9.552, 1.337, 16.261], [1.318, 10.084, 23.262], [0.17, 4.837, 23.683], [2.571, 6.589, 21.68], [6.4, 5.029, 19.625], [10.302, 4.697, 18.193], [2.731, 5.122, 14.842], [4.985, 1.438, 18.263], [10.347, 10.085, 21.87], [2.154, 7.487, 15.633], [3.716, 1.39, 19.921], [5.095, 10.085, 21.874], [6.571, 6.584, 23.255], [2.612, 1.339, 23.638], [5.424, 8.334, 23.687], [4.976, 8.442, 18.163], [9.234, 1.336, 22.154], [1.171, 1.252, 19.753], [2.569, 3.09, 21.678], [7.822, 6.589, 21.669], [7.629, 6.549, 19.603], [3.571, 10.048, 17.959], [2.612, 8.338, 23.636], [3.984, 8.335, 22.164], [9.02, 8.215, 19.933], [10.283, 8.374, 18.341], [5.424, 4.835, 23.687], [7.864, 8.337, 23.623], [8.936, 3.096, 18.187], [2.323, 10.067, 19.567], [10.127, 1.37, 18.336], [0.17, 8.334, 23.684], [5.095, 3.085, 21.874], [0.305, 4.637, 16.205], [6.571, 10.084, 23.256], [9.235, 8.335, 22.153], [0.936, 2.9, 17.913], [6.097, 3.102, 18.088], [6.456, 8.285, 19.627], [5.096, 6.584, 21.872], [3.982, 4.835, 22.165], [2.569, 10.091, 21.68], [3.683, 4.851, 19.988], [10.34, 5.997, 13.902], [8.95, 8.114, 16.552], [10.203, 1.4, 13.602], [8.347, 10.093, 16.155], [3.601, 3.426, 15.814], [5.096, 0.042, 15.368], [4.868, 4.997, 16.117], [8.195, 1.594, 14.058], [6.431, 1.347, 19.824], [0.162, 2.709, 15.241], [0.937, 10.003, 14.977], [0.76, 6.635, 18.065], [6.829, 0.493, 15.227], [2.401, 9.471, 16.046], [1.107, 5.963, 15.172], [3.771, 8.38, 19.97], [3.526, 3.268, 17.89], [8.961, 3.635, 14.36], [8.175, 7.572, 10.757], [4.909, 4.827, 18.225]]}, "structure_after_r2SCAN": {"cell_angstrom": [10.5, 10.5, 29.0], "elements": "O O O O O O Si O Si Si Si O O O O O Si Si Si O O O O O O Si Si Si O O O Si O O O O Si O O O O Si O O O O Si Si O O Si Si O O Si O O O O O Si Si Si Si O O O Si O O O Si O O Hf O O Hf O Hf O O O Hf O Hf O O O O Hf O Hf Hf Hf Hf O O O O O O Hf O O O Hf O Hf O O O O Hf O O Hf Hf O O O Hf O O Hf O Hf O O O Hf Hf O O O Hf Hf O O O O Hf O O O O O Sc Sc Ga O Sc O Sc O O O Sc Ga O O O O Sc", "tags": "10111001101101000101001001100010000101111001000010001111001111100101010121112212222122111221211121121122211112112222121221122112211122122111222111111111111111111111", "positions_angstrom": [[8.111, 2.636, 10.07], [5.072, 6.774, 6.611], [3.833, 6.123, 10.949], [8.222, 5.203, 12.293], [0.378, 9.123, 12.42], [7.881, 7.636, 6.273], [1.552, 8.604, 6.616], [5.503, 8.024, 10.877], [3.016, 5.304, 9.839], [4.148, 9.952, 6.448], [6.896, 1.939, 10.932], [2.914, 8.607, 11.466], [2.979, 3.093, 6.518], [3.81, 2.334, 12.652], [3.766, 5.393, 8.34], [9.77, 1.144, 8.705], [4.413, 2.364, 6.749], [4.148, 7.528, 11.666], [8.202, 1.289, 9.109], [3.099, 3.738, 10.385], [1.189, 4.68, 8.1], [5.832, 3.13, 6.441], [1.964, 0.526, 12.213], [2.469, 7.542, 7.48], [9.342, 5.638, 5.552], [1.615, 9.59, 11.487], [4.025, 2.555, 11.031], [9.357, 4.074, 5.999], [6.7, 7.83, 8.465], [0.802, 9.751, 7.479], [1.551, 6.093, 9.903], [0.252, 5.694, 8.961], [4.373, 0.968, 5.901], [9.897, 6.681, 7.96], [2.63, 5.498, 6.017], [6.824, 5.681, 10.065], [3.447, 0.871, 8.902], [8.005, 5.881, 14.874], [0.929, 9.85, 10.041], [4.668, 1.488, 15.919], [2.168, 2.124, 14.544], [7.42, 2.819, 6.721], [1.883, 1.278, 8.719], [3.616, -0.077, 14.074], [0.444, 3.66, 5.911], [4.423, 2.023, 8.338], [1.805, 4.212, 6.643], [0.62, 0.262, 8.719], [7.035, 1.688, 12.476], [3.784, 10.035, 8.041], [9.432, 7.019, 6.42], [6.34, 7.835, 6.887], [5.573, 2.838, 10.722], [9.618, 5.224, 10.023], [6.704, 7.342, 10.011], [4.658, 8.615, 15.732], [8.34, 2.939, 5.313], [7.462, 1.465, 7.654], [4.413, 7.204, 13.238], [3.761, 1.018, 10.472], [2.852, 1.199, 13.367], [8.311, 5.804, 10.795], [8.061, 6.664, 16.269], [3.541, 6.37, 7.066], [8.438, 3.956, 7.397], [7.157, 0.48, 10.076], [2.795, 9.296, 5.743], [8.944, 5.09, 13.74], [5.598, 9.187, 6.323], [8.908, 9.825, 14.022], [0.24, 7.899, 5.876], [10.428, 10.158, 13.597], [7.961, 2.991, 21.324], [3.895, 6.612, 17.59], [2.496, 6.46, 19.182], [8.746, 5.835, 17.508], [7.961, 9.992, 21.324], [4.122, 1.237, 21.821], [9.104, 4.804, 19.716], [1.457, 6.486, 22.916], [8.005, 1.239, 23.281], [10.489, 6.488, 21.522], [10.488, 2.988, 21.524], [7.633, 3.072, 19.233], [2.752, 4.737, 23.292], [1.458, 2.986, 22.916], [1.37, 8.252, 19.509], [9.062, 9.983, 17.889], [9.059, 1.229, 19.701], [8.004, 4.739, 23.279], [6.712, 2.986, 22.91], [1.117, 9.838, 17.512], [9.375, 4.737, 21.808], [2.431, 2.943, 19.185], [4.074, 6.552, 15.083], [7.598, 10.038, 19.281], [0.311, 1.237, 23.337], [1.353, 4.666, 19.354], [6.331, 10.08, 17.564], [5.565, 1.236, 23.342], [6.628, 6.998, 17.003], [9.55, 1.223, 15.986], [1.458, 9.986, 22.917], [0.31, 4.738, 23.338], [2.711, 6.49, 21.335], [6.53, 4.916, 19.314], [10.43, 4.583, 17.891], [2.798, 5.015, 14.625], [5.115, 1.344, 17.922], [10.487, 9.986, 21.525], [2.176, 7.406, 15.349], [3.849, 1.291, 19.591], [5.236, 9.987, 21.529], [6.711, 6.486, 22.91], [2.752, 1.24, 23.293], [5.564, 8.236, 23.342], [5.102, 8.347, 17.872], [9.375, 1.237, 21.809], [1.293, 1.153, 19.437], [2.71, 2.991, 21.333], [7.962, 6.491, 21.323], [7.738, 6.451, 19.27], [3.716, 9.977, 17.646], [2.752, 8.239, 23.29], [4.124, 8.236, 21.819], [9.156, 8.081, 19.606], [10.429, 8.262, 18.041], [5.564, 4.736, 23.341], [8.004, 8.238, 23.278], [9.068, 2.993, 17.87], [2.45, 9.978, 19.235], [10.24, 1.257, 18.015], [0.31, 8.236, 23.338], [5.236, 2.987, 21.529], [0.358, 4.55, 15.902], [6.712, 9.986, 22.911], [9.375, 8.237, 21.808], [1.057, 2.778, 17.565], [6.241, 3.001, 17.741], [6.578, 8.201, 19.344], [5.236, 6.486, 21.527], [4.122, 4.736, 21.82], [2.71, 9.993, 21.334], [3.824, 4.772, 19.637], [10.367, 5.845, 13.608], [9.038, 7.978, 16.279], [10.223, 1.292, 13.362], [8.375, 9.942, 15.922], [3.732, 3.305, 15.482], [5.165, -0.109, 15.079], [4.994, 4.859, 15.814], [8.236, 1.485, 13.897], [6.552, 1.246, 19.479], [0.202, 2.605, 15.009], [0.966, 9.983, 14.811], [0.89, 6.517, 17.762], [6.882, 0.339, 14.984], [2.475, 9.371, 15.763], [1.164, 5.863, 14.855], [3.897, 8.262, 19.623], [3.67, 3.144, 17.57], [9.006, 3.5, 14.159], [8.198, 7.473, 10.721], [5.056, 4.709, 17.896]]}, "run_times": ["melt and quench of 2 cells with the learned potential PET-MAD, 64 runs (164 atoms): 4,152 to 5,146 s each on 4 vCPUs (AMD EPYC).", "r²SCAN relaxation, 127 runs (164 atoms): 97 to 1,127 s each on 16 vCPUs (AMD EPYC, Intel Xeon).", "HSE06 single point, 4 runs (164 atoms): 407 to 981 s each on 16 vCPUs (AMD EPYC, Intel Xeon)."]}